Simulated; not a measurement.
{"formula": "MnGeP2", "space_group": "I-42d", "property": "relaxed structure and ground state", "method": {"name": "r²SCAN+D3", "program": "dft", "in_general": "The crystal is relaxed with density functional theory in a plane-wave PAW code, using r²SCAN+D3, with spin. That is r²SCAN, a meta-GGA functional, with the D3(BJ) correction for dispersion forces. DFT starts from a learned potential's guess (PET-MAD or PET-OMat) where that lies near the starting structure, and from the starting structure too where the guess goes far. A few collinear magnetic orders are tried wherever a moment survives, and the relaxation keeps the starting symmetry unless such an order lowers it. All this is at 0 K, for perfectly ordered crystals, without zero-point energy, spin–orbit coupling or a Hubbard U. D3 adds an attraction between pairs of atoms, whose strength goes by their elements and their numbers of neighbours. It is used with Becke–Johnson damping and without its three-body term. D4 has one, but its pair terms differ too, since they depend on charges and have other fitted numbers. In the binding between layers, chains or molecules, that difference outweighed the triples in about half of 38 crystals that we compared. For some elements the pairs' strength can change abruptly with the number of neighbours, which put steps of up to 75 meV per atom in the energies of their measured crystals as we scaled the cells. Such steps turned up with Cr, Mn, Fe, Co, Ni, Ge, Mo, Tc, Ru, Pd, In, Sn, W, Re, Tl and Pb, though seldom with some of them."}, "notes": ["The dispersion term of r²SCAN+D3 can change abruptly with an atom's number of neighbours. As we scaled measured crystals' cells, this put steps of up to 75 meV per atom in the energies of some with Mn, and of up to 5 meV per atom in the energies of some with Ge. We didn't check this crystal or its elements' references for such a step. One could make its cell and energy wrong."], "caution": "Some of these results are doubtful; see the notes after them.", "structure": {"cell": {"a": 5.547, "c": 10.511}, "sites": [["Mn", "4a", 0, 0, 0], ["Ge", "4b", 0, 0, 0.5], ["P", "8d", 0.2622, 0.25, 0.125]], "relaxed_in": "r²SCAN+D3", "starting_structure": "a calculated one from the Alexandria database", "before_relaxation": {"space_group": "I-42d", "cell": {"a": 5.5, "c": 10.689}, "sites": [["Mn", "4a", 0, 0, 0], ["Ge", "4b", 0, 0, 0.5], ["P", "8d", 0.2387, 0.25, 0.125]]}}, "values": {"volume_Å3_per_atom": 20.21, "density_g_per_cm3": 3.89, "formation_energy_eV_per_atom": -0.293, "band_gap_eV": 1.08, "least_direct_gap_eV": 1.36, "magnetic_order": "antiferromagnetic", "net_spin_moment_μB_per_formula_unit": 0.0, "largest_atomic_spin_moment_μB": 3.86}, "notes_on_the_results": {"notes": ["Relaxed MnGeP₂: space group I-42d, 8 atoms in the primitive cell, 20.21 Å³ per atom, 3.89 g/cm³", "Neighbours: Mn has 4 P at 2.40 Å [MnP₄ tetrahedron, angles 107 to 114°]. Ge has 4 P at 2.32 Å [GeP₄ tetrahedron]. P has 2 Ge at 2.32 Å and 2 Mn at 2.40 Å. The shortest Mn–Mn distance is 3.82 Å, Mn–Ge 3.82 Å and Ge–Ge 3.82 Å.", "Formation energy: −0.293 eV per atom, from antiferromagnetic δ-Mn (space group Im-3m, not its usual form), Ge (space group Fd-3m) and black P (space group Cmce; measured enthalpies usually start from red P or else from white P, which lies higher).", "D3's coefficients for Mn aren't steady in this crystal. As its lengths go from 85% to 102%, their change moves D3's energy by 23 meV per atom, by the program s-dftd3. In our tests of HSE06+D3, crystals in which it moved by over 8 meV per atom typically came out 2% larger in volume than in r²SCAN+rVV10, and others 3% smaller. So this cell and its energy may be false.", "Magnetism: antiferromagnetic, with no net moment. Spins are opposed in all of the Mn–Mn pairs at 3.82 Å. The spins form alternating (001) layers, 2.6 Å apart. The moments within atomic spheres, whose radii are about 0.4 of each atom's shortest bond and so grow with it, are Mn ±3.86 μB.", "This is the lowest state found from six collinear starts. On the structure relaxed from parallel spins, rougher runs with fewer k-points give the states these energies in meV per Mn, by the share of Mn–Mn pairs that are opposed: this order (all at 3.86 Å and none at 5.60 Å), −198; 3/4 at 3.86 Å and half at 5.60 Å, −162; half at 3.86 Å and none at 5.60 Å, −113; half at 3.86 Å and all at 5.60 Å, −112; parallel, 0. With each relaxed and with the full k-points, this state lies 216 meV per Mn below parallel spins. The list leaves out further states, from −79 up. In the list, the state at 0 is a metal.", "Band gap (r²SCAN+D3): 1.08 eV, indirect, from Γ to the zone-boundary point k = (0, 0, 1). The least direct gap is 1.36 eV, at a point near k = (0.17, 0.04, 1). Here k is in the reciprocal axes of the conventional cell."], "on_the_method": {"caveats": ["D3's coefficients for Mn aren't steady in this crystal. As its lengths go from 85% to 102%, their change moves D3's energy by 23 meV per atom, by the program s-dftd3. In our tests of HSE06+D3, crystals in which it moved by over 8 meV per atom typically came out 2% larger in volume than in r²SCAN+rVV10, and others 3% smaller. So this cell and its energy may be false.", "D3's coefficients change steeply with this crystal's size, which may have given it a false cell, energy, modulus or magnetic order."]}}, "run_times": {"this_calculation": ["The learned potential PET-OMat, first guess at the structure, which DFT may not use (8 atoms): 13 s on 4 vCPUs (AMD EPYC).", "r²SCAN+D3 single point, 6 runs (8 atoms, spin-polarised): from 11 s (75 k-points) to 38 s (600 k-points) on 4 vCPUs, summing to 1.9 min.", "r²SCAN+D3 single point, 4 runs (16 atoms, spin-polarised, light settings): from 13 s (128 k-points) to 16 s (100 k-points) on 16 vCPUs (Intel Xeon), summing to 57 s.", "r²SCAN+D3 relaxation, 2 runs (spin-polarised): 12 s (16 atoms, 60 k-points, 5 steps) and 23 s (8 atoms, 245 k-points, 6 steps) on 16 vCPUs.", "r²SCAN+D3 relaxation (8 atoms, 75 k-points, spin-polarised, 5 steps): 11 s on 4 vCPUs (AMD EPYC).", "r²SCAN+D3 single point with band energies (8 atoms, 245 k-points, bands at 84 k-points, spin-polarised): 19 s on 16 vCPUs (AMD EPYC).", "r²SCAN+D3 single point with band energies, 3 runs (8 atoms, 245 k-points, spin-polarised): from 14 s (bands at 17 k-points) to 16 s (bands at 19 k-points) on 4 vCPUs (AMD EPYC), summing to 45 s.", "s-dftd3, D3 dispersion energies at several volumes (8 atoms): 2 s on 4 vCPUs (AMD EPYC).", "Together these used 42 vCPU-minutes."]}}